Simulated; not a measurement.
{"title": "Solution and diffusion of He in amorphous MoN", "host": "amorphous MoN", "guest": "He", "method": "Plane-wave PAW DFT in VASP 6.6.1, as means over periodic cells of 100 to 120 atoms that learned potentials quenched. The learned potential PET-MAD-S 1.6 mapped the guest's sites and hops. r²SCAN chose among them, and relaxed the lowest site and the highest saddle. PBEsol and RPBE are single points on those structures, scaled to their own volumes of the host, and may themselves prefer others. The searches, relaxations and vibrations used 400 eV, the k-point (¼, ¼, ¼), Gaussian smearing of 0.15 eV and, for most elements, cheaper PAW files. The final single points used 500 eV, a shifted 2×2×2 mesh and smearing of 0.1 eV, extrapolated to none, with the files He_GW, N_GW_new, Mo_sv. Atoms were moved without spin. r²SCAN's final run was repeated from starting moments for the glass alone, and for another structure if that or a rough test of its own gained over 0.01 eV. The lower counts, and the other methods have no spin. r²SCAN favours moments, so a few μB in a cell needn't mean that the real glass is magnetic. The potential's own forces on the glass alone were subtracted from it, and we added weak springs against the glass's rearrangements, which it puts too low. Sites and tops were ranked by DFT's single points, less the potential's estimate of their further relaxation, and it also chose the steps of DFT's relaxations. The highest saddle was converged on DFT's forces, has a negative curvature along its mode, and was relaxed to both sides. The energies of the other sites and tops are r²SCAN's single points at structures that the potential relaxed, and so are too high, and can lie over the converged saddle. The chain's neighbours and jumps are all the potential's, and its sample of places is spread evenly over the potential's ranking.", "lab_check": "This sort of case hasn't been checked against measurements. For H in metallic glasses, the same calculation mostly gave barriers that were too high, by 30 to 80%, and too low a D.", "known_errors": "Six cells with H, O or F were repeated in r²SCAN in four ways: on a 3×3×3 mesh, at 600 eV with more exact PAW files, relaxed on the final settings, and in a second program (our DFT code). The activation energy of diffusion moved by at most 0.08 eV or 6%, and the solution energy by at most 0.03 eV or 14% for H, and 0.11 eV or 3% for O and F. The search can err by more. A harder map, from another seed, changed neither energy in three cells with H. In six with O or F it left the solution energy alone, and changed the activation energy by −7 to +3%, or once by −13% through a fall of the glass's own. In three with Cl it moved the solution energy by −0.9 to +0.2 eV (up to 70%), and the activation energy by −8 to +39%. Relaxing four more sites in DFT gave a lower total energy in 2 of 12 cells with O or F, by 8 and 24% of the activation energy, perhaps through falls of the glass's own. No other guest had these tests. They came before a further search, with the guest in each host atom's place, which a cell names if it had it. Between the cells of one glass, the activation energy of diffusion has a standard deviation of about 15%. The solution energy's is 0.06 eV for H in alloys and 0.2 eV in nitrides and carbides (of a typical 0.4 eV), 0.2 to 0.3 eV for N, O and F (about 10%), 0.3 to 0.4 eV for B, C and Cl (35 to 50%), and 0.2, 0.45 and 0.7 eV for He, S and Ar (about 20%). Br's is 0.7 eV, as large as its typical value. A smaller difference between two hosts may be chance.", "the_host": {"cells": "3 periodic cells with no surface, chosen from four or five for a low energy and no strong Bragg peak, though so small a cell can be partly ordered or demixed. Learned potentials quenched them from the melt (NEP89, under 1 GPa, at about 400 K/ps; PET-MAD-S 1.6 at about 200 K/ps), with springs to keep hot anions from pairing. The learned PET-MAD-S 1.6 annealed each briefly and kept whichever of 430 or more local disturbances, swaps of unlike atoms among them, lowered it, and r²SCAN relaxed it to about zero stress, in our DFT code, which also gave its density and modulus. Such a glass can still settle further, and a deposited film can be more porous, less pure or crystalline.", "atoms_in_a_cell": {"Mo": 56, "N": 56}, "density_g_cm3": 7.95, "rough_bulk_modulus_GPa": 240.0}, "definitions": "The guest is one added, neutral atom in a cell of fixed size. No atom is taken out, so a slow reaction with the film could end lower. Its solution energy is that of the lowest site found, over the glass and one atom's share of He gas, in the same method. The activation energy of permeation is that of the highest saddle on the lowest chain of hops found that repeats without end, in whichever direction is easiest, from the same zero, and can be negative. That of diffusion is the difference of the two. Both are for a dilute guest that has found the lowest site, with no pores, surfaces or other guests, and none of the three includes vibrations. A chain restores the glass once in each period, so any easier way that leaves it changed, as by trading places with its atoms, is missed. Sites at which the potential shows that the glass has had a fall of its own aren't used. Where DFT still finds that the glass's moves at the site or the saddle lower it without the guest, that energy counts from the lower glass. The guest's own damage can hide such a fall, and none is taken out of the total energies of the chain and the other places. Vibrations are the guest's own, harmonic, with the host held, and at the saddle the two highest count. All three can be real there, since the unstable mode also moves the host. A zero-point term is to be added to its energy. D can be off by several orders of magnitude, and by most when cold. It's the chain's mean squared jump times the quantum harmonic rate from the lowest site over the highest saddle, with no tunnelling, no other sites filled and no other saddles. Its mean over the cells is geometric. A partial volume comes from the rise in pressure and the host's rough bulk modulus, and so does the estimated change at a relaxed volume, which isn't included in any value. Neighbours are at most 15% farther than the nearest atom, or 28% once each distance is divided by the sum of the two covalent radii. atoms_near gives the x, y and z from the guest, in Å, of the atoms within 3.4 Å. Charges are Bader's.", "means_over_the_cells": {"solution_energy_eV": {"r²SCAN": 0.95, "PBEsol": 0.91, "RPBE": 1.15}, "activation_energy_of_permeation_eV": {"r²SCAN": 3.94, "PBEsol": 3.73, "RPBE": 3.97}, "activation_energy_of_diffusion_eV": {"r²SCAN": 2.98, "PBEsol": 2.82, "RPBE": 2.82}, "zero-point_terms_eV": {"r²SCAN": {"solution_energy": 0.09, "activation_energy_of_permeation": 0.11, "activation_energy_of_diffusion": 0.02}}, "log10_of_D_in_m²_per_s": {"25 °C": {"r²SCAN": -57.4, "PBEsol": -54.8, "RPBE": -54.7, "spread": 2.7}, "100 °C": {"r²SCAN": -47.2, "PBEsol": -45.1, "RPBE": -45.0, "spread": 2.2}, "400 °C": {"r²SCAN": -29.1, "PBEsol": -27.9, "RPBE": -27.9, "spread": 1.2}}, "log10_of_the_ideal_gas's_pressure_in_bar_that_half_fills_the_lowest_site": {"25 °C": {"r²SCAN": 22.9, "PBEsol": 22.1, "RPBE": 26.1, "spread": 4.0}, "100 °C": {"r²SCAN": 19.5, "PBEsol": 18.9, "RPBE": 22.1, "spread": 3.2}, "400 °C": {"r²SCAN": 13.5, "PBEsol": 13.2, "RPBE": 14.9, "spread": 1.8}}}, "methods_agree_on_the_sign_of": {"solution_energy": true, "activation_energy_of_permeation": true}, "methods'_spread_as_a_%_of_the_activation_energy_of_diffusion": 5, "by_cell": {"cell 1": {"search": "On the potential, 220 starts, 100 shakes of the lower sites and 247 rough paths gave sites at 47 places over 1 Å apart, and 40 saddles. No saddles were found to join 4 of the paths that were refined, which count by their highest points. In its further search for the lowest site, 1502 starts had the guest in a host atom's place, and that atom in a hole beside it.", "solution_energy_eV": {"r²SCAN": 0.72, "PBEsol": 0.68, "RPBE": 0.88}, "activation_energy_of_permeation_eV": {"r²SCAN": 3.78, "PBEsol": 3.8, "RPBE": 3.98}, "activation_energy_of_diffusion_eV": {"r²SCAN": 3.06, "PBEsol": 3.12, "RPBE": 3.1}, "r²SCAN": {"lowest_site": {"neighbours_Å": "Mo 2.22, N 2.38, N 2.44, N 2.46, N 2.48, Mo 2.56", "charge_e": -0.05, "cell's_moment_μB": {"with_the_guest": 0.0, "glass_alone": 0.0}, "wavenumbers_per_cm": "259, 349, 527", "partial_volume_Å³": 3.3, "estimated_change_at_a_relaxed_volume_eV": 0.0, "host's_largest_move_Å": "N 0.31", "without_the_guest": "the glass relaxes back", "atoms_near": "Mo -0.64 -2.09 0.43; N 1.76 1.02 -1.23; N 1.28 1.51 1.43; N 0.26 -2.13 -1.20; N -1.97 -0.80 1.28; Mo -1.30 2.09 -0.70; N -1.17 0.84 -2.17; N 0.46 -1.66 2.24; Mo 1.11 2.71 -0.32; Mo 2.92 0.66 0.45; N -2.04 2.06 1.16; Mo -0.37 2.26 2.25; Mo 0.69 1.49 -2.86; Mo 1.32 0.03 3.06"}, "highest_saddle": {"neighbours_Å": "Mo 1.89, N 1.92, N 2.14, N 2.16, Mo 2.19, Mo 2.30, Mo 2.32", "charge_e": -0.1, "cell's_moment_μB": {"with_the_guest": 0.0, "glass_alone": 0.0}, "wavenumbers_per_cm": "495, 538, 912", "partial_volume_Å³": 4.5, "estimated_change_at_a_relaxed_volume_eV": 0.0, "host's_largest_move_Å": "N 0.34", "without_the_guest": "the glass relaxes back", "atoms_near": "Mo 0.45 -0.96 -1.57; N -1.42 1.16 0.58; N 0.69 -2.00 0.30; N 1.15 1.27 1.31; Mo -1.05 -1.52 1.17; N 0.37 1.18 -1.91; Mo 1.78 -0.66 1.29; Mo 0.31 2.29 -0.21; Mo -1.96 -1.46 -1.82; N -2.74 -1.35 0.07; N -1.04 -0.43 2.85; Mo -3.22 0.64 0.27; Mo -1.41 0.85 -2.88"}, "total_energies_over_the_lowest_site's_on_the_searches'_settings_eV": {"an_even_sample_of_the_places": [["7 Mo, 4 N", 0.22], ["1 Mo, 2 N", 0.91], ["2 Mo, 3 N", 1.97], ["3 Mo", 1.56], ["1 Mo, 2 N", 2.01], ["2 Mo, 1 N", 2.04], ["3 Mo, 3 N", 3.33], ["2 Mo, 1 N", 3.5], ["3 Mo, 1 N", 3.23], ["1 Mo, 1 N", 3.47]], "one_period_of_the_chain": [{"from": "2 Mo, 1 N", "site_eV": 2.04, "jump_Å": 3.0, "through": "1 Mo, 1 N", "converged_saddle_eV": 2.99}, {"from": "1 Mo, 3 N", "site_eV": 2.78, "jump_Å": 1.4, "through": "7 Mo, 3 N", "top_eV": 3.06}, {"from": "3 Mo, 3 N", "site_eV": 2.91, "jump_Å": 0.8, "saddle": "none on the potential"}, {"from": "1 Mo, 2 N", "site_eV": 2.01, "jump_Å": 3.5, "through": "2 Mo, 1 N", "top_eV": 3.27}, {"from": "3 Mo, 1 N", "site_eV": 2.07, "jump_Å": 2.5, "through": "3 Mo, 3 N", "rough_path's_top_eV": 3.3}, {"from": "3 Mo", "site_eV": 1.56, "jump_Å": 2.2, "through": "3 Mo", "top_eV": 2.48}, {"from": "4 Mo, 2 N", "site_eV": 2.22, "jump_Å": 2.6, "through": "1 Mo, 2 N", "rough_path's_top_eV": 2.31}, {"from": "3 Mo, 2 N", "site_eV": 0.9, "jump_Å": 3.2, "through": "3 Mo, 3 N", "rough_path's_top_eV": 1.45}, {"from": "1 Mo, 1 N", "site_eV": 0.5, "jump_Å": 0.0, "through": "1 Mo, 1 N", "top_eV": 0.32}, {"from": "1 Mo, 1 N", "site_eV": 0.3, "jump_Å": 2.2, "through": "6 Mo, 4 N", "top_eV": 0.55}, {"from": "2 Mo, 4 N", "site_eV": 0.48, "jump_Å": 2.9, "through": "2 Mo, 3 N", "top_eV": 2.42}, {"from": "2 Mo, 4 N", "site_eV": 2.18, "jump_Å": 2.1, "through": "2 Mo, 2 N", "top_eV": 3.0}, {"from": "2 Mo, 1 N", "site_eV": 3.15, "jump_Å": 1.8, "through": "2 Mo, 1 N", "converged_saddle_eV": 2.91}]}}}, "cell 2": {"search": "On the potential, 220 starts, 100 shakes of the lower sites and 156 rough paths gave sites at 41 places over 1 Å apart, and 33 saddles. No saddles were found to join 5 of the paths that were refined, which count by their highest points. In its further search for the lowest site, 1537 starts had the guest in a host atom's place, and that atom in a hole beside it.", "solution_energy_eV": {"r²SCAN": 1.03, "PBEsol": 1.0, "RPBE": 1.23}, "activation_energy_of_permeation_eV": {"r²SCAN": 3.83, "PBEsol": 3.59, "RPBE": 3.79}, "activation_energy_of_diffusion_eV": {"r²SCAN": 2.8, "PBEsol": 2.59, "RPBE": 2.56}, "r²SCAN": {"lowest_site": {"neighbours_Å": "N 2.21, N 2.28, N 2.30, N 2.36, N 2.41, N 2.46, Mo 2.60, Mo 2.65, Mo 2.74, Mo 2.79, Mo 2.82, Mo 2.85, Mo 3.04", "charge_e": -0.06, "cell's_moment_μB": {"with_the_guest": 0.0, "glass_alone": 0.0}, "wavenumbers_per_cm": "388, 497, 581", "partial_volume_Å³": 2.2, "estimated_change_at_a_relaxed_volume_eV": 0.0, "host's_largest_move_Å": "N 0.20", "without_the_guest": "the glass relaxes back", "atoms_near": "N 1.59 -1.44 -0.52; N -1.12 1.80 -0.83; N 1.08 -0.39 2.00; N -2.07 -0.05 1.13; N -0.83 -1.61 -1.59; N 1.80 1.64 -0.34; Mo -1.32 1.85 1.26; Mo -2.08 -1.63 -0.11; Mo 0.92 -0.91 -2.42; Mo -0.84 -0.63 2.59; Mo 0.70 2.00 -1.87; N -0.55 -2.39 1.44; Mo 2.71 -0.41 0.78; Mo 0.22 -3.01 -0.41; N -0.14 0.68 -3.27"}, "highest_saddle": {"neighbours_Å": "Mo 1.83, N 1.84, N 1.96, N 1.99, Mo 2.27", "charge_e": -0.06, "cell's_moment_μB": {"with_the_guest": 1.12, "glass_alone": 0.0}, "wavenumbers_per_cm": "477i, 840, 1103", "partial_volume_Å³": 8.9, "estimated_change_at_a_relaxed_volume_eV": -0.02, "host's_largest_move_Å": "Mo 1.05", "without_the_guest": "the glass relaxes to another state, at +0.43 eV on the searches' settings", "atoms_near": "Mo -1.39 0.47 -1.08; N 0.84 -0.97 1.32; N -1.03 1.52 0.70; N 0.35 -0.02 -1.96; Mo 1.53 -1.50 -0.76; Mo 0.22 0.83 2.22; N -1.77 -1.48 -1.44; N 2.68 0.19 -0.73; N -1.84 -1.76 1.74; N 2.19 1.16 1.89; Mo -0.13 -2.14 2.64"}, "total_energies_over_the_lowest_site's_on_the_searches'_settings_eV": {"an_even_sample_of_the_places": [["1 Mo, 3 N", 0.69], ["2 Mo, 2 N", 1.09], ["6 Mo, 4 N", 1.87], ["2 Mo, 2 N", 1.92], ["2 Mo, 2 N", 1.95], ["2 Mo, 2 N", 2.38], ["2 Mo", 2.44], ["3 Mo, 3 N", 2.31], ["1 Mo, 1 N", 2.78], ["3 Mo, 3 N", 3.34]], "one_period_of_the_chain": [{"from": "7 Mo, 6 N", "site_eV": 0.04, "jump_Å": 3.0, "through": "2 Mo, 3 N", "converged_saddle_eV": 2.91}, {"from": "1 Mo, 2 N", "site_eV": 2.23, "jump_Å": 0.3, "through": "1 Mo, 2 N", "top_eV": 2.2}, {"from": "1 Mo, 2 N", "site_eV": 2.11, "jump_Å": 1.6, "through": "5 Mo, 3 N", "top_eV": 2.21}, {"from": "1 Mo, 2 N", "site_eV": 2.13, "jump_Å": 1.6, "through": "2 Mo, 3 N", "top_eV": 2.07}, {"from": "4 Mo, 5 N", "site_eV": 1.25, "jump_Å": 3.4, "through": "1 Mo, 2 N", "top_eV": 3.05}, {"from": "1 Mo, 1 N", "site_eV": 1.62, "jump_Å": 0.9, "saddle": "none on the potential"}, {"from": "4 Mo, 3 N", "site_eV": 1.37, "jump_Å": 0.9, "through": "3 Mo, 4 N", "top_eV": 1.27}, {"from": "1 Mo, 3 N", "site_eV": 1.02, "jump_Å": 2.6, "through": "3 Mo, 1 N", "rough_path's_top_eV": 2.33}, {"from": "1 Mo, 1 N", "site_eV": 2.29, "jump_Å": 1.5, "through": "1 Mo, 1 N", "top_eV": 2.32}, {"from": "2 Mo, 2 N", "site_eV": 1.92, "jump_Å": 2.1, "through": "2 Mo, 4 N", "top_eV": 2.45}, {"from": "2 Mo, 2 N", "site_eV": 2.46, "jump_Å": 2.7, "through": "2 Mo, 1 N", "top_eV": 2.47}, {"from": "1 Mo, 3 N", "site_eV": 0.69, "jump_Å": 3.1, "through": "5 Mo, 3 N", "top_eV": 1.2}]}}}, "cell 3": {"search": "On the potential, 220 starts, 100 shakes of the lower sites and 217 rough paths gave sites at 42 places over 1 Å apart, and 31 saddles. No saddles were found to join 12 of the paths that were refined, which count by their highest points. In its further search for the lowest site, 1547 starts had the guest in a host atom's place, and that atom in a hole beside it.", "solution_energy_eV": {"r²SCAN": 1.11, "PBEsol": 1.05, "RPBE": 1.33}, "activation_energy_of_permeation_eV": {"r²SCAN": 4.2, "PBEsol": 3.81, "RPBE": 4.13}, "activation_energy_of_diffusion_eV": {"r²SCAN": 3.09, "PBEsol": 2.76, "RPBE": 2.8}, "r²SCAN": {"lowest_site": {"neighbours_Å": "N 2.13, N 2.22, N 2.23, Mo 2.28, N 2.28, Mo 2.68, Mo 2.73, Mo 2.85, Mo 2.88", "charge_e": -0.06, "cell's_moment_μB": {"with_the_guest": 0.0, "glass_alone": 0.0}, "wavenumbers_per_cm": "292, 584, 671", "partial_volume_Å³": 2.5, "estimated_change_at_a_relaxed_volume_eV": -0.01, "host's_largest_move_Å": "N 0.10", "without_the_guest": "the glass relaxes back", "atoms_near": "N 1.10 0.94 -1.56; N -1.45 0.06 1.68; N -0.57 -1.49 -1.55; Mo -1.65 -1.56 0.21; N 1.67 0.97 1.21; N 1.94 -1.52 -0.33; Mo 0.96 2.49 -0.23; Mo 0.02 1.27 2.42; N -0.93 2.49 0.74; Mo 2.79 0.33 -0.45; Mo 0.46 -2.83 -0.29; Mo -2.68 1.25 0.52; Mo 0.85 -0.56 -2.89; N -3.14 -0.43 -0.84; N -0.59 -2.86 1.51"}, "highest_saddle": {"neighbours_Å": "Mo 1.77, N 1.93, Mo 2.24", "charge_e": -0.07, "cell's_moment_μB": {"with_the_guest": 0.0, "glass_alone": 0.0}, "wavenumbers_per_cm": "148, 594, 1149", "partial_volume_Å³": 6.6, "estimated_change_at_a_relaxed_volume_eV": -0.03, "host's_largest_move_Å": "Mo 1.03", "without_the_guest": "the glass relaxes to another state, at +0.30 eV on the searches' settings", "atoms_near": "Mo -1.04 0.12 1.43; N 1.28 0.09 -1.44; N -0.55 -1.88 1.00; Mo -0.10 1.58 -1.58; N -1.12 1.92 0.49; N 0.95 0.18 2.14; Mo 1.39 -1.87 0.36; Mo 0.26 -1.35 -2.36; Mo -2.35 -1.51 0.07; N -1.65 -1.63 -1.88; N -2.02 1.31 -2.18; Mo -2.98 1.45 -0.43"}, "total_energies_over_the_lowest_site's_on_the_searches'_settings_eV": {"an_even_sample_of_the_places": [["5 Mo, 3 N", 0.65], ["2 Mo, 3 N", 0.66], ["6 Mo, 6 N", 0.76], ["2 Mo, 2 N", 1.71], ["2 Mo, 3 N", 1.89], ["2 Mo", 2.13], ["2 Mo, 2 N", 2.29], ["2 Mo, 3 N", 2.71], ["2 Mo, 1 N", 3.1], ["3 Mo, 2 N", 3.69]], "one_period_of_the_chain": [{"from": "4 Mo, 2 N", "site_eV": 2.88, "jump_Å": 3.0, "through": "2 Mo, 1 N", "converged_saddle_eV": 2.81}, {"from": "2 Mo, 5 N", "site_eV": 1.01, "jump_Å": 1.4, "saddle": "none on the potential"}, {"from": "3 Mo", "site_eV": 1.91, "jump_Å": 0.3, "saddle": "none on the potential"}, {"from": "1 Mo, 3 N", "site_eV": 1.2, "jump_Å": 1.1, "saddle": "none on the potential"}, {"from": "8 Mo, 4 N", "site_eV": 0.72, "jump_Å": 3.5, "through": "2 Mo, 2 N", "converged_saddle_eV": 2.78}, {"from": "2 Mo, 2 N", "site_eV": 2.59, "jump_Å": 0.1, "through": "2 Mo, 2 N", "top_eV": 2.62}, {"from": "2 Mo, 2 N", "site_eV": 2.38, "jump_Å": 2.0, "through": "4 Mo, 3 N", "top_eV": 2.52}, {"from": "3 Mo, 1 N", "site_eV": 2.55, "jump_Å": 2.3, "through": "3 Mo, 1 N", "rough_path's_top_eV": 2.49}, {"from": "2 Mo, 4 N", "site_eV": 2.31, "jump_Å": 3.5, "through": "2 Mo, 1 N", "rough_path's_top_eV": 2.32}, {"from": "2 Mo, 3 N", "site_eV": 1.21, "jump_Å": 0.6, "through": "4 Mo, 4 N", "rough_path's_top_eV": 1.18}, {"from": "3 Mo, 3 N", "site_eV": 1.19, "jump_Å": 2.7, "through": "2 Mo, 3 N", "top_eV": 2.38}, {"from": "6 Mo, 6 N", "site_eV": 0.76, "jump_Å": 2.9, "through": "3 Mo, 3 N", "top_eV": 3.01}, {"from": "3 Mo, 2 N", "site_eV": 2.22, "jump_Å": 0.2, "through": "3 Mo, 1 N", "top_eV": 2.22}, {"from": "3 Mo", "site_eV": 2.3, "jump_Å": 0.6, "through": "4 Mo, 2 N", "top_eV": 2.84}]}}}}, "doubts": ["Some of these results are doubtful; see the notes after them."], "notes_on_the_results": {"doubts": ["In cell 1, a site of the chain moved over 1 Å from all its sites when DFT relaxed it, so the chain may not join there as it does on the potential.", "In cell 2, a hop that seemed lower was passed over, as DFT's runs on it didn't converge, so a lower chain may be missed."]}, "run_times": ["r²SCAN relaxation of the glass alone, in VASP, 3 runs (112 atoms): 520 to 859 s each on 16 vCPUs (AMD EPYC).", "a map of the guest's sites and hops on the learned potential PET-MAD-S 1.6, 3 runs (113 atoms): 3,132 to 4,738 s each on 32 vCPUs (AMD EPYC, Intel Xeon).", "r²SCAN single points, relaxations and vibrations at the guest's sites, in VASP, 5 runs (113 atoms): 440 to 2,367 s each on 32 vCPUs (AMD EPYC, Intel Xeon).", "final r²SCAN single point without spin, in VASP, 10 runs (112 to 113 atoms): 786 to 1,992 s each on 32 vCPUs (AMD EPYC, Intel Xeon).", "final r²SCAN single point with spin, in VASP, 4 runs (112 to 113 atoms): 1,580 to 3,247 s each on 32 vCPUs (AMD EPYC, Intel Xeon).", "r²SCAN single points with and without spin, in VASP, 7 runs (113 atoms): 419 to 1,065 s each on 16 vCPUs (AMD EPYC, Intel Xeon).", "final PBEsol single point without spin, in VASP, 10 runs (112 to 113 atoms): 380 to 724 s each on 32 vCPUs (AMD EPYC, Intel Xeon).", "final RPBE single point without spin, in VASP, 10 runs (112 to 113 atoms): 353 to 805 s each on 32 vCPUs (AMD EPYC, Intel Xeon).", "r²SCAN relaxation of the glass with its guest taken out, in VASP, 11 runs (112 atoms): 363 to 1,307 s each on 16 vCPUs (AMD EPYC, Intel Xeon).", "r²SCAN single points, saddles and vibrations along the guest's chains of hops, in VASP, 3 runs (113 atoms): 9,718 to 23,648 s each on 32 vCPUs (AMD EPYC, Intel Xeon).", "the guest in the host's atoms' places, on the learned potential PET-MAD-S 1.6, 3 runs (113 atoms): 2,082 to 2,947 s each on 32 vCPUs (AMD EPYC, Intel Xeon).", "r²SCAN single points of the guest's gas or crystal, in VASP (1 atoms): 38 s on 16 vCPUs (Intel Xeon).", "PBEsol single points of the guest's gas or crystal, in VASP (1 atoms): 30 s on 16 vCPUs (AMD EPYC).", "RPBE single points of the guest's gas or crystal, in VASP (1 atoms): 28 s on 16 vCPUs (AMD EPYC)."]}